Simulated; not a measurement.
{"formula": "Rb3Bi2NpSe6", "space_group": "C2/m", "property": "magnetic ground state among collinear orders", "method": {"name": "r²SCAN+rVV10", "program": "dft", "known_error": "On compounds of Ce, Yb and the actinides in our tests, it told rightly whether a magnet has a net moment or is an antiferromagnet in 29 of 41, and gave moments to 30 of 43 that have no magnetic order."}, "notes": ["The moments are spins alone, and a site's is that within a sphere whose radius is about 0.4 of its atom's shortest bond.", "The values with spin–orbit coupling rest on a further run, with no atom moved and the spins started along c. All the others leave it out. A small change in an actinide's spin doesn't show that the coupling matters little.", "A partly filled 5f shell has several states in r²SCAN, and a calculation can end in one that is up to 0.1 eV per atom above the lowest, with another gap and another ranking of the magnetic orders.", "The moments on neptunium are the spins alone, without the orbital moment, which opposes the spin and is usually as large or larger. The real moments on neptunium, and their order, may be quite different, or they may vanish.", "r²SCAN puts the filled 5f levels of neptunium too high and the empty ones too low, so the real gap may be much wider than r²SCAN's.", "The ground state's band edges weren't searched for again with spin–orbit coupling, so its gap with that may be too wide. The ground state's two gaps alone don't show whether spin–orbit coupling has inverted the bands.", "With spin–orbit coupling a gap in r²SCAN+rVV10 is usually too narrow, unless the bands are inverted, so it needn't be nearer the real one than the gap without.", "The nearest spins form triangles, whose three spins can't all be opposed. So a non-collinear order, which this search leaves out, may be lower."], "caution": "Some of these results are doubtful; see the notes after them.", "values": {"magnetic_order": "antiferromagnetic", "kind_of_order_is_decided_in_this_method": true, "net_moment_μB_per_formula_unit": 0.0, "site_moments_μB": {"Np": [3.75, -3.75]}, "with_spin_orbit": {"sizes_of_spin_moments_μB": {"Np": 3.6}}, "without_it_on_the_same_k_points": {"sizes_of_spin_moments_μB": {"Np": 3.75}}, "list_of_orders": [{"order": "the ground state's order (spins opposed in 2/3 of the Np–Np pairs at 7.45 Å and none at 8.31 Å)", "energy_meV_per_magnetic_atom": -2.3}, {"order": "spins opposed in 2/3 of the Np–Np pairs at 7.45 Å and all at 8.31 Å", "energy_meV_per_magnetic_atom": -0.8}, {"order": "parallel spins", "energy_meV_per_magnetic_atom": 0}, {"order": "spins opposed in none of the Np–Np pairs at 7.45 Å and all at 8.31 Å", "energy_meV_per_magnetic_atom": 0.1}]}, "structure": {"cell": {"a": 7.452, "b": 12.906, "c": 8.309, "beta": 107.39}, "sites": [["Rb", "2a", 0, 0, 0], ["Rb", "4g", 0, 0.3328, 0], ["Bi", "4h", 0, 0.1666, 0.5], ["Np", "2d", 0, 0.5, 0.5], ["Se", "4i", 0.2351, 0, 0.7046], ["Se", "8j", 0.2347, 0.3335, 0.7044]], "relaxed_in": "r²SCAN+rVV10", "starting_structure": "a calculated one from the Alexandria database"}, "ground_state": {"method": "r²SCAN+rVV10", "program": "dft", "energy_above_hull_meV_per_atom": 0}, "notes_on_the_results": {"notes": ["By their coarse meshes of k-points, the list's energies can be several meV off.", "Spins are opposed in 2/3 of the Np–Np pairs at 7.45 Å and in none at 8.31 Å. The spins form alternating (110) layers, 6.2 Å apart. With its spins parallel, the net moment is 4.00 μB per formula unit, which counts the spin outside the spheres too.", "This is the lowest state found from six collinear starts. The list's distances and energies, per Np, are from rougher runs with fewer k-points, on the structure relaxed from parallel spins. With the full k-points, and relaxed only where that promised a gain, this state lies 0.7 meV per Np below parallel spins. Relaxing this order promised next to no gain, so its structure is the one to which the parallel start relaxed. The list leaves out further states, from +220 up."]}}